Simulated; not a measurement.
{"formula": "VMnIrZn", "space_group": "F-43m", "property": "optical response and colour of a metal", "method": {"name": "r²SCAN", "program": "dft", "known_error": "In our tests on 21 metals, its reflectance near 633 nm missed the measured one by 4 percentage points in the median, but by 19 to 28 in copper, TiN and AuAl₂, and in an earlier test by 38 in VN."}, "notes": ["The spectrum is that of independent particles, without local fields or spin–orbit coupling. The free electrons' damping isn't calculated, but taken as 0.1 eV. The transitions between bands are smeared by 0.1 eV, and their lifetimes, which would smooth peaks and dips, are left out.", "A reflectance is a flat surface's at normal incidence, and the colour is that of its mirror reflection in daylight. They and ε are means over polarisations. The film is free-standing and has that mean ε, and the sunlight is AM1.5G. The sphere is far smaller than the wavelength, and a value for a range is a mean over photon energy. The dip is the lowest clear local minimum from 390 to 750 nm, and its place is only rough.", "These are the figures of the magnetic order that is given, and can change much with that order. The plasma energy and colour can be far off if the moments are false.", "The lowest plasmon is taken as the first energy at which ε₁ rises through zero with an ε₂ under 2, or under 5 if that zero is sharp. The strongest peak of energy loss can lie far higher. Over 8 eV ε₁ often grazes zero, so the plasmon can be many eV wide, and another zero could have counted. Its energy hasn't been tested against measurement.", "The remaining notes are on the crystal's structure and ground state.", "r²SCAN can give a metal moments that are too large, or that the real one lacks, and can choose the wrong order."], "caution": "The crystal's structure or ground state is in some doubt; see the notes after the results.", "values": {"unscreened_plasma_energy_of_free_electrons_eV": 5.19, "lowest_plasmon_eV": 15.45, "interband_onset_eV": null, "reflectance_percent": {"450 nm": 50, "550 nm": 51, "633 nm": 46, "650 nm": 46}, "permittivity_at_633_nm": {"ε1": 6.5, "ε2": 17}, "dip_in_reflectance": {"wavelength_nm": 620, "reflectance_percent": 46}, "interband_ε2": {"0.5 eV": 52, "0.75 eV": 47, "1 eV": 24, "1.25 eV": 14, "1.5 eV": 15, "2 eV": 16, "3 eV": 20, "5 eV": 8.5}, "colour_CIELAB": {"L*": 76, "a*": -3, "b*": 0, "C*": 3}, "sunlight_absorbed_by_an_opaque_piece_percent": 43, "daylight_through_a_10_nm_film_percent": 22, "absorption_of_a_small_sphere_in_water_um2_per_um3": {"400 to 700 nm": 11, "700 to 1350 nm": 7.0}, "mean_interband_ε2_from_800_to_2500_nm": 29}, "structure": {"cell": {"a": 6.021}, "sites": [["V", "4a", 0, 0, 0], ["Mn", "4c", 0.25, 0.25, 0.25], ["Ir", "4d", 0.75, 0.75, 0.75], ["Zn", "4b", 0.5, 0.5, 0.5]], "relaxed_in": "r²SCAN", "starting_structure": "a calculated one from the Open Quantum Materials Database"}, "ground_state": {"method": "r²SCAN", "program": "dft", "energy_above_hull_meV_per_atom": 75, "magnetic_order": "ferrimagnetic", "kind_of_order_is_decided_in_this_method": false}, "notes_on_the_results": {"notes": ["The mean ε₁ first rises through zero at 1.41 eV, but with an ε₂ of 14 that is too damped to count as a plasmon. The lowest zero that is sharp, or has little loss, is the plasmon at 15.45 eV.", "Up to 8 eV, the mean ε₂ of the transitions between bands has a local peak of 21 at 3.4 eV. It is already over 1 at 0.3 eV, the lowest energy that is looked at, so no onset is given. A clear window, in which it stays under 1 just above the plasmon, is looked for only where the plasmon lies under 5 eV.", "Between 0.5 and 5 eV, a small sphere of it in water absorbs with its most prominent peak at 1.37 eV, where its cross-section for each volume is 10 μm² per μm³ and ε is −2.0 + 14i. By 5 eV that cross-section has risen further, to 63. The sphere's plasmon needs ε₁ near −3.5 and a small ε₂.", "The remaining notes are on the crystal's structure and ground state.", "The magnetic order is undecided, since the lowest states are too close to rank with confidence."]}, "run_times": {"this_property": ["r²SCAN single point with independent-particle optics (4 atoms, 16×16×16 k-mesh, 64 bands, k·p interpolation between the k-points, spin-polarised): 1.8 min on 4 vCPUs (Intel Xeon)."]}}